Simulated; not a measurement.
{"formula": "CdSb", "space_group": "Pbca", "property": "relaxed structure and ground state", "method": {"name": "vdW-DF-cx", "program": "VASP 6.6.1", "in_general": "The crystal is relaxed with density functional theory in VASP, a plane-wave PAW code, using vdW-DF-cx, a nonlocal van der Waals functional, with spin. DFT starts from a learned potential's guess (PET-MAD or PET-OMat) where that lies near the starting structure, and from the starting structure too where the guess goes far. A few collinear magnetic orders are tried wherever a moment survives, and the relaxation keeps the starting symmetry unless such an order lowers it. All this is at 0 K, for perfectly ordered crystals, without zero-point energy, spin–orbit coupling or a Hubbard U. VASP gives the energies, forces and stresses, and our own optimiser moves the atoms and the cell, with the stress corrected for the finite cutoff."}, "structure": {"cell": {"a": 6.483, "b": 8.26, "c": 8.558}, "sites": [["Cd", "8c", 0.0493, 0.121, 0.1336], ["Sb", "8c", 0.1399, 0.5753, 0.8955]], "relaxed_in": "vdW-DF-cx", "starting_structure": "a measured one from the Crystallography Open Database", "before_relaxation": {"space_group": "Pbca", "cell": {"a": 6.471, "b": 8.253, "c": 8.526}, "sites": [["Cd", "8c", 0.044, 0.119, 0.128], ["Sb", "8c", 0.136, 0.572, 0.892]]}}, "values": {"volume_Å3_per_atom": 28.64, "density_g_per_cm3": 6.79, "formation_energy_eV_per_atom": -0.002, "band_gap_eV": 0.0, "magnetic_order": "none"}, "measured": ["Measured at an unlisted temperature: a = 6.471 Å, b = 8.253 Å and c = 8.526 Å (Wyckoff, Crystal Structures, volume 1, 1963; COD 9008881). The relaxed volume is 0.7% larger. In the measured cell, the relaxed fractional coordinates put every atom within 0.07 Å of its measured place."], "notes_on_the_results": {"notes": ["Relaxed CdSb: space group Pbca, 16 atoms in the primitive cell, 28.64 Å³ per atom, 6.79 g/cm³", "Neighbours: Cd has 4 Sb at 2.80 to 3.12 Å and 1 Cd at 3.10 Å. Sb has 4 Cd at 2.80 to 3.12 Å and 1 Sb at 2.84 Å.", "Formation energy: −0.002 eV per atom, from hcp Cd (space group P6_3/mmc) and rhombohedral Sb (space group R-3m).", "Magnetism: no moments survive from a start with parallel spins.", "Band gap (vdW-DF-cx): none, or under 0.05 eV, as the valence and conduction bands touch or nearly do. They are at most 0.01 eV apart, and the search goes no further. The density of states at the Fermi level, averaged over about 0.1 eV, is under 0.02 per eV per atom."]}, "run_times": {"this_calculation": ["VASP, vdW-DF-cx single point, 3 runs (16 atoms): from 78 s (3×3×3 k-mesh, spin-polarised, light settings) to 2.3 min (64 k-points) on 32 vCPUs (AMD EPYC), summing to 5.5 min.", "The learned potential PET-OMat, finite-difference Hessian to precondition DFT's relaxation (16 atoms): 14 s on 4 vCPUs (AMD EPYC).", "VASP, vdW-DF-cx relaxation (16 atoms, 24 k-points, 4 steps): 7.3 min on 32 vCPUs (AMD EPYC).", "VASP, vdW-DF-cx single point with band energies (16 atoms, 54 k-points, bands at 356 k-points): 32 min on 32 vCPUs (AMD EPYC).", "Together these used 24 vCPU-hours."]}}